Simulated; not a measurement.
{"formula": "ScRh6Ga5", "space_group": "Cmmm", "property": "plasma frequency and Fermi velocity", "method": {"name": "r²SCAN", "program": "The DFT code and BoltzTraP2 26.3.1", "known_error": "In our tests on 28 metals, its plasma frequencies missed the measured ones by 13% in the median and were mostly too high, most of all in the magnets Fe and FeSn, at 1.7 and 2.6 times the measured."}, "notes": ["BoltzTraP2 interpolated the bands from 1368 irreducible k-points. The sums over the Fermi surface are at 300 K, without spin–orbit coupling. The plasma frequency is Drude's, unscreened. All electrons are taken to have one mean free path λ, which isn't calculated. Correlations that make electrons heavier are left out."], "values": {"plasma_frequency_eV": 3.98, "rms_fermi_velocity_1e5_m_per_s": 5.36, "resistivity_times_mean_free_path_1e-16_ohm_m2": 18.9, "lowest_plasma_frequency_eV": 3.41, "highest_plasma_frequency_eV": 4.45, "resistivity_times_mean_free_path_along_best_axis_1e-16_ohm_m2": 15.7, "resistivity_times_mean_free_path_along_worst_axis_1e-16_ohm_m2": 21.9}, "structure": {"cell": {"a": 4.285, "b": 12.842, "c": 6.076}, "sites": [["Sc", "2a", 0, 0, 0], ["Rh", "4l", 0, 0.5, 0.2618], ["Rh", "8n", 0, 0.1709, 0.254], ["Ga", "2d", 0, 0, 0.5], ["Ga", "4i", 0, 0.3361, 0], ["Ga", "4j", 0, 0.3347, 0.5]], "relaxed_in": "r²SCAN", "starting_structure": "a calculated one from the Alexandria database"}, "ground_state": {"method": "r²SCAN", "program": "dft", "energy_above_hull_meV_per_atom": 0, "magnetic_order": "none"}, "notes_on_the_results": {"notes": ["The plasma frequency is 4.45 eV along a, 4.00 along b and 3.41 along c, with a root mean square of 3.98. On their own k-mesh, these sums have 0.29 states per eV and atom at the Fermi level.", "The resistivity times λ is 15.7 × 10⁻¹⁶ Ω m² along a, 20.3 along b and 21.9 along c, with a harmonic mean of 18.9."]}, "run_times": {"this_property": ["r²SCAN single point with band energies, 8 runs (12 atoms, 270 k-points): from 10 s (bands at 88 k-points) to 27 s (bands at 684 k-points) on 16 vCPUs (AMD EPYC), summing to 2.5 min.", "BoltzTraP2, band interpolation and Boltzmann transport, 4 runs (12 atoms): from 5 s (6 bands, 88 irreducible k-points) to 15 s (7 bands, 1,368 irreducible k-points) on 4 vCPUs (AMD EPYC), summing to 35 s.", "Together these used 43 vCPU-minutes."]}}